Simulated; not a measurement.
{"formula": "Ba5In2Sn5", "space_group": "C2/m", "property": "plasma frequency and Fermi velocity", "method": {"name": "r²SCAN", "program": "The DFT code and BoltzTraP2 26.3.1", "known_error": "In our tests on 28 metals, its plasma frequencies missed the measured ones by 13% in the median and were mostly too high, most of all in the magnets Fe and FeSn, at 1.7 and 2.6 times the measured."}, "notes": ["BoltzTraP2 interpolated the bands from 2770 irreducible k-points. The sums over the Fermi surface are at 300 K, without spin–orbit coupling. The plasma frequency is Drude's, unscreened. All electrons are taken to have one mean free path λ, which isn't calculated. Correlations that make electrons heavier are left out."], "caution": "Some of these results are doubtful; see the notes after them.", "structure": {"cell": {"a": 17.692, "b": 5.287, "c": 12.392, "beta": 130.73}, "sites": [["Ba", "2a", 0, 0, 0], ["Ba", "4i", 0.0832, 0, 0.4094], ["Ba", "4i", 0.1987, 0, 0.8178], ["In", "4i", 0.3454, 0, 0.6823], ["Sn", "2d", 0, 0.5, 0.5], ["Sn", "4i", 0.261, 0, 0.3546], ["Sn", "4i", 0.4383, 0, 0.1571]], "relaxed_in": "r²SCAN", "starting_structure": "a calculated one from the Alexandria database"}, "values": {"plasma_frequency_eV": 1.43, "rms_fermi_velocity_1e5_m_per_s": 4.02, "resistivity_times_mean_free_path_1e-16_ohm_m2": 105, "lowest_plasma_frequency_eV": 1.09, "highest_plasma_frequency_eV": 1.74, "resistivity_times_mean_free_path_along_best_axis_1e-16_ohm_m2": 79.2, "resistivity_times_mean_free_path_along_worst_axis_1e-16_ohm_m2": 155}, "ground_state": {"method": "r²SCAN", "program": "dft", "energy_above_hull_meV_per_atom": 114, "magnetic_order": "none"}, "notes_on_the_results": {"notes": ["The plasma frequency is 1.74 eV along b, 1.37 at 12° from a and 1.09 at 12° from the normal to the ab plane, with a root mean square of 1.43. On their own k-mesh, these sums have 0.18 states per eV and atom at the Fermi level.", "The resistivity times λ is 79.2 × 10⁻¹⁶ Ω m² along b, 104 at 14° from a and 155 at 14° from the normal to the ab plane, with a harmonic mean of 105.", "In this method it has few carriers, whose number rests on a slight overlap of the bands, so these figures are only rough."]}, "run_times": {"this_property": ["r²SCAN single point with band energies, 10 runs (12 atoms, 120 k-points): from 16 s (bands at 55 k-points) to 2.6 min (bands at 1,385 k-points) on 16 vCPUs, summing to 9.4 min.", "BoltzTraP2, band interpolation and Boltzmann transport, 5 runs (12 atoms): from 2 s (5 bands, 55 irreducible k-points) to 37 s (6 bands, 2,770 irreducible k-points) on 4 vCPUs (AMD EPYC), summing to 47 s.", "Together these used 2.6 vCPU-hours."]}}